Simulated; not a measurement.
{"reaction": "Al(NH2)3 → Al(NH2)2 + NH2", "what": "Loss of NH2 from triamidoaluminium as a radical, in the gas", "ligands": {"NH2": "amido"}, "about": "Each species is calculated as one uncharged molecule in vacuum, in its lowest form found, whatever its form in a real solid, liquid or vapour. Molecules are chosen to fill series, and some have never been made.", "series": ["Loss of NH2 from M(NH2)3 as a radical, in the gas", "Loss of X from Al(NH2)2X as a radical, in the gas", "Loss of X from AlX3 as a radical, in the gas", "Loss of NH2 from Al(NH2)2Z as a radical, in the gas", "Loss of NH2 from Al(NH2)Z2 as a radical, in the gas", "Loss of NH2 from Al(NH2)ₙMe₃₋ₙ as a radical, in the gas", "Loss of NH2 from Al(NH2)ₙ(NMe2)₃₋ₙ as a radical, in the gas", "Loss of NH2 from Al(NH2)ₙCl₃₋ₙ as a radical, in the gas"], "method": {"program": "The DFT code, in Gaussian basis sets, with all electrons and scalar relativity (X2C).", "structures": "Shapes, conformers and spins were searched with the learned potential OrbMol-v2. The lowest few of each spin were then relaxed in PBE0-D3(BJ), which also gave the harmonic vibrations. That used x2c-TZVPPall on C and H, and the energies' basis on other atoms.", "energies": "Single points on those structures, each with a search for lower electronic states, in x2c-TZVPPall (quadruple zeta from K on) with added diffuse functions, and with no counterpoise correction. Open shells are unrestricted, and so is a singlet where that lowers it. Each species has the spin that is lowest in ωB97M-V, which is the main method. ωB97M(2) is a double hybrid.", "CCSD(T)": "On restricted Hartree–Fock orbitals, in x2c-TZVPPall, plus MP2's change on going to x2c-QZVPPall with added diffuse functions. Hf to Hg instead have cc-pwCVTZ-PP and cc-pwCVQZ-PP, with core potentials. The valence is correlated, with any shells just under it, and the rest is frozen. It isn't extrapolated to a complete basis.", "thermal_terms": "An ideal gas at 1 bar, of rigid rotors with PBE0-D3(BJ)'s unscaled harmonic vibrations. The entropy of modes under about 100 cm⁻¹ is damped by Grimme's formula. Only one conformer counts, so entropies and free energies of floppy molecules are rough. All the methods share these terms, and the spin–orbit shift.", "charges_and_bond_orders": "Intrinsic charges and spin populations come from the DFT code's own form of intrinsic atomic orbitals, and bond orders are Wiberg–Mayer indices in similar orbitals.", "spin_orbit_coupling": "Only degenerate radicals' first-order lowering is counted, from their PBE0 orbitals, or for a free atom from the DFT code's built-in PBE atom."}, "check_against_measurements": "This reaction counts as unchecked, as the check had too few cases like it. On 36 measured main-group bond enthalpies (nearly all to H, halogens or alkyls, and none of them to Ga or In), ωB97M-V is off by a mean of 10 kJ/mol (3.1%), and passes the marks that were set beforehand.", "check_of_the_search": "Of 139 random reactions that were searched again, with 2.5 times the effort and other random starts, 0 of 263 species and 2 of 32 saddles came out over 4 kJ/mol lower. The largest fall in a barrier was 41 kJ/mol (13%). The reaction enthalpies moved by a mean of 0.1 kJ/mol (0.04%). That leaves out 1 whose repeat hadn't ended.", "doubts": ["Some of these results are doubtful; see the notes after them."], "products_less_reactants": {"enthalpy_at_298_K_kJ_per_mol": {"ωB97M-V": 459.1, "PBE0-D3(BJ)": 428.0, "r²SCAN-D4": 422.6, "ωB97M(2)": 449.4, "CCSD(T)": 446.6}, "agreement": "The 5 values agree on its sign. They span 37 kJ/mol, or 8% of ωB97M-V's.", "its_parts_kJ_per_mol": {"ωB97M-V electronic energy": 473.4, "spin–orbit shift": 0.0, "PBE0-D3(BJ) zero-point energy": -18.4, "heating to 298 K": 4.0}, "PBE0-D3(BJ)_entropy_at_298_K_J_per_mol_K": 163, "ωB97M-V_Gibbs_energy_at_1_bar_kJ_per_mol": {"298 K": 410, "500 K": 377, "700 K": 345}, "D3(BJ)_dispersion's_part_of_PBE0's_value_kJ_per_mol": 3.7}, "the_broken_bond_in_PBE0-D3(BJ)": {"ligand": "NH2", "distances_Å": {"Al–N": 1.771}, "bond_order": 0.87, "relaxed_force_constant_N_per_m": 386, "ligand's_intrinsic_charge_e": -0.44, "ligand's_Bader_charge_e": -0.82, "electronic_energy_to_part_the_unrelaxed_fragments_kJ_per_mol": 445, "their_relaxation_afterwards_kJ_per_mol": {"the rest": 0, "the ligand": -4}}, "ceilings_on_the_rate": {"method": "A rough ceiling, as no path was searched: the equilibrium constant, times the rate at which the two products would rejoin if every collision of hard spheres 5 Å across did so, and at most kT/h. A barrier to rejoining, a change of spin or the need to line up makes the real rate lower, perhaps by powers of ten. It's the forward rate alone, in the high-pressure limit, so a small molecule at a reactor's pressure can be far slower, and a surface far faster. The rates aren't checked against measurements, and an error of 10 kJ/mol changes one 8-fold at 300 °C. The methods share their entropies, whose error can be tenfold too, and isn't in the spread.", "200 °C": {"log10_of_the_rate_per_s": {"ωB97M-V": -32.1, "PBE0-D3(BJ)": -28.7, "r²SCAN-D4": -28.1, "ωB97M(2)": -31.0, "CCSD(T)": -30.7}, "spread_across_methods_in_powers_of_ten": 4.0, "in_ωB97M-V": {"set_by": "the products' parting", "ΔH_kJ_per_mol": 458, "log10_of_the_prefactor_of_exp(−ΔH/RT)_per_s": 18.5}}, "300 °C": {"log10_of_the_rate_per_s": {"ωB97M-V": -23.3, "PBE0-D3(BJ)": -20.5, "r²SCAN-D4": -20.0, "ωB97M(2)": -22.4, "CCSD(T)": -22.2}, "spread_across_methods_in_powers_of_ten": 3.3, "in_ωB97M-V": {"set_by": "the products' parting", "ΔH_kJ_per_mol": 457, "log10_of_the_prefactor_of_exp(−ΔH/RT)_per_s": 18.4}}, "400 °C": {"log10_of_the_rate_per_s": {"ωB97M-V": -17.1, "PBE0-D3(BJ)": -14.7, "r²SCAN-D4": -14.3, "ωB97M(2)": -16.4, "CCSD(T)": -16.2}, "spread_across_methods_in_powers_of_ten": 2.8, "in_ωB97M-V": {"set_by": "the products' parting", "ΔH_kJ_per_mol": 456, "log10_of_the_prefactor_of_exp(−ΔH/RT)_per_s": 18.2}}}, "species": [{"species": "Al(NH2)3", "name": "triamidoaluminium", "formula": "H6AlN3", "spin": "singlet", "starts_relaxed": {"by the learned potential": 32, "by DFT, until clearly higher": 1}, "in_PBE0-D3(BJ)": {"bonds_to_the_centre": [{"ligand": "NH2", "count": 3, "distances_Å": {"Al–N": 1.771}, "bond_order": 0.87, "relaxed_force_constant_N_per_m": 386, "ligand's_intrinsic_charge_e": -0.44}], "angles_degrees": {"N–Al–N": [120]}, "centre's_charge_e": {"intrinsic": 1.31, "Bader": 2.46}, "dipole_moment_D": 0.01, "highest_filled_level_eV": -6.83, "orbital_gap_eV": 6.29, "zero_point_energy_kJ_per_mol": 199.8, "entropy_at_298_K_J_per_mol_K": 329, "strongest_harmonic_infrared_bands_[cm⁻¹,km/mol]": [[268, 77], [325, 395], [884, 457], [1563, 156], [3716, 62]], "atoms_Å": "Al 0.000 0.000 0.000; N 1.071 0.496 -1.320; H 2.070 0.584 -1.254; H 0.770 0.732 -2.250; N -1.752 -0.051 -0.252; H -2.224 0.214 -1.099; H -2.425 -0.352 0.431; N 0.681 -0.446 1.572; H 0.146 -0.707 2.383; H 1.662 -0.476 1.789"}}, {"species": "Al(NH2)2", "name": "diamidoaluminium", "formula": "H4AlN2", "spin": "doublet", "⟨S²⟩_in_ωB97M-V": 0.751, "starts_relaxed": {"by the learned potential": 32, "by DFT, until clearly higher": 3}, "in_PBE0-D3(BJ)": {"bonds_to_the_centre": [{"ligand": "NH2", "count": 2, "distances_Å": {"Al–N": 1.776}, "bond_order": 0.95, "relaxed_force_constant_N_per_m": 369, "ligand's_intrinsic_charge_e": -0.42}], "angles_degrees": {"N–Al–N": [119]}, "centre's_charge_e": {"intrinsic": 0.85, "Bader": 1.65}, "centre's_intrinsic_spin_population": 0.89, "dipole_moment_D": 0.72, "highest_filled_level_eV": -5.54, "orbital_gap_eV": 3.54, "zero_point_energy_kJ_per_mol": 131.0, "entropy_at_298_K_J_per_mol_K": 298, "strongest_harmonic_infrared_bands_[cm⁻¹,km/mol]": [[302, 230], [365, 75], [757, 118], [848, 138], [1548, 70]], "atoms_Å": "Al 0.000 0.000 0.000; N -0.392 -0.134 -1.727; H 0.275 -0.023 -2.472; H -1.305 -0.333 -2.107; N -1.299 -0.228 1.190; H -2.261 -0.435 0.974; H -1.173 -0.168 2.186"}}, {"species": "NH2", "name": "aminyl radical", "formula": "H2N", "smiles": "[NH2]", "spin": "doublet", "⟨S²⟩_in_ωB97M-V": 0.753}], "notes_on_the_results": {"doubts": ["In PBE0-D3(BJ), Al(NH2)3 keeps 1 stray imaginary mode, of up to 87i cm⁻¹, which pushing the atoms that way didn't remove."]}, "run_times": ["search over shapes, conformers and spins, with the learned potential OrbMol-v2, 3 runs (3 to 10 atoms): 13 to 40 s each on 4 vCPUs (AMD EPYC, Intel Xeon).", "PBE0-D3(BJ) relaxations and vibrations, in the DFT code, 3 runs (3 to 10 atoms): 11 to 106 s each on 4 vCPUs (AMD EPYC).", "single points in four functionals, with PBE0's charges and bond orders, in the DFT code, 3 runs (3 to 10 atoms): 13 to 47 s each on 4 vCPUs (AMD EPYC).", "CCSD(T) in a triple-zeta basis, and MP2 in a quadruple-zeta one, in the DFT code, 2 runs (7 to 10 atoms): 16 to 22 s each on 8 vCPUs (AMD EPYC).", "CCSD(T) in a triple-zeta basis, and MP2 in a quadruple-zeta one, in the DFT code (3 atoms): 6 s on 4 vCPUs (AMD EPYC).", "PBE0-D3(BJ) single points of the two unrelaxed fragments, in the DFT code (7 atoms): 5 s on 4 vCPUs (AMD EPYC)."]}